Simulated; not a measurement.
{"formula": "Ba2BiTaO6", "space_group": "R-3", "property": "electronic permittivity and Born charges", "method": {"name": "HSE06 perturbation theory, with the ions held, on the structure from r²SCAN", "program": "dft", "known_error": "In our tests of HSE06 on 19 crystals without moments, the electronic permittivity was typically 2% from the measured one, and at worst 35% too low."}, "notes": ["The indices and the reflectance, at normal incidence, hold well below the gap and above the vibrations, and the polarisability is by Clausius and Mossotti's relation. A single permittivity is a mean over directions, and the single index and the reflectance follow from the mean electronic permittivity. The principal indices are listed lowest first, and the birefringence is their spread.", "Tensors have x along a and y in the plane of a and b, and a Born tensor is that of the atom at its site's listed position, with a row for each direction of the field.", "The structure's stability wasn't tested in HSE06.", "The values leave out spin–orbit coupling.", "The remaining notes are on the crystal's structure and ground state.", "With spin–orbit coupling a gap in r²SCAN is usually too narrow, so it needn't be nearer the real one than the gap without."], "structure": {"cell": {"a": 6.094, "c": 14.717}, "sites": [["Ba", "6c", 0, 0, 0.2511], ["Bi", "3a", 0, 0, 0], ["Ta", "3b", 0, 0, 0.5], ["O", "18f", 0.03, 0.4618, 0.2445]], "relaxed_in": "r²SCAN", "starting_structure": "a calculated one from the Materials Project"}, "values": {"electronic_permittivity": 4.82, "refractive_index": 2.2, "principal_refractive_indices": [2.183, 2.203, 2.203], "birefringence": 0.02, "reflectance_below_the_gap": 0.14, "electronic_polarisability_Å3_per_formula_unit": 21.1, "electronic_permittivity_tensor": [[4.85, 0, 0], [0, 4.85, 0], [0, 0, 4.77]], "born_charges_e": [{"site": "Ba", "mean": 2.74, "tensor": [[2.79, 0, 0], [0, 2.79, 0], [0, 0, 2.63]]}, {"site": "Bi", "mean": 5.33, "tensor": [[5.49, -0.33, 0], [0.33, 5.49, 0], [0, 0, 5.01]]}, {"site": "Ta", "mean": 7.74, "tensor": [[7.72, 0.37, 0], [-0.37, 7.72, 0], [0, 0, 7.77]]}, {"site": "O", "mean": -3.09, "tensor": [[-3.67, -1.13, 1.54], [-1.11, -2.59, 0.99], [1.63, 0.99, -3.01]]}]}, "ground_state": {"method": "r²SCAN", "program": "dft", "energy_above_hull_meV_per_atom": 10, "magnetic_order": "none"}, "notes_on_the_results": {"notes": ["The remaining notes are on the crystal's structure and ground state.", "Without spin–orbit coupling, a wide gap in r²SCAN of an oxide of Bi is typically within about 10% of the measured edge of absorption."]}, "run_times": {"this_property": ["HSE06 single point (10 atoms, 3×3×3 k-mesh): 10 s on 16 vCPUs (AMD EPYC).", "HSE06 DFPT permittivity and Born charges with their ground state (10 atoms, 3×3×3 k-mesh, 4×4×4 k-mesh for the field's response in a reduced basis, 8×8×8 k-mesh for the sum of the electric susceptibility, 2×2×2 k-mesh for the exact exchange in that response): 4.9 min on 32 vCPUs (AMD EPYC).", "Together these used 2.7 vCPU-hours."]}}